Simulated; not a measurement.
{"formula": "Na2LaAcSe4", "space_group": "P2/m", "property": "Bader charges", "method": {"name": "r²SCAN+rVV10, with Bader's analysis of the density", "program": "our DFT code", "known_error": "In our tests on over 100 crystals, our DFT code's and VASP's mean charges of an element differed by 0.01 e in the median, and by about 0.3 e at most, in perchlorates, where our DFT code's match a calculation with all the electrons."}, "notes": ["A Bader charge is not an oxidation state: in a salt it's usually smaller, and in an alloy it also counts how the atoms share the space.", "Our own script averages the atoms' charges, and gives any maximum of the density on a bond between two like atoms of a non-metal or metalloid to those atoms.", "The values leave out spin–orbit coupling.", "The remaining notes are on the crystal's structure and ground state.", "The gap in r²SCAN+rVV10 is typically 20 to 30% too narrow, by our tests."], "values": {"mean_charges_e": {"Na": 0.86, "La": 1.85, "Ac": 1.98, "Se": -1.39}, "mean_basin_volumes_Å3": {"Na": 10.1, "La": 22.2, "Ac": 25.4, "Se": 41.1}}, "structure": {"cell": {"a": 7.322, "b": 4.418, "c": 7.657, "beta": 110.42}, "sites": [["Na", "1a", 0, 0, 0], ["Na", "1f", 0, 0.5, 0.5], ["La", "1e", 0.5, 0.5, 0], ["Ac", "1g", 0.5, 0, 0.5], ["Se", "2m", 0.2565, 0, 0.7586], ["Se", "2n", 0.2524, 0.5, 0.2438]], "relaxed_in": "r²SCAN+rVV10", "starting_structure": "a calculated one from the Alexandria database"}, "ground_state": {"method": "r²SCAN+rVV10", "program": "our DFT code", "energy_above_hull_meV_per_atom": 3, "magnetic_order": "none"}, "run_times": {"this_property": ["Our DFT code, r²SCAN+rVV10 single point with Bader charges (8 atoms, 168 k-points): 84 s on 4 vCPUs (Intel Xeon)."]}}